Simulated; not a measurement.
{"step": "CH2* → CH* + H*", "face": "PtSi(011)", "about": "Part of a network of reactions for the thermal atomic layer deposition of PtSi on itself. The slab was cut from the crystal at rev-vdW-DF2's lattice (a = 5.657, b = 3.626, c = 5.967 Å), and is 8.2 Å thick, with its lowest 50% of atoms held and Si outermost. In rev-vdW-DF2 it had the lowest surface energy of 37 endings of 9 low-index faces that aren't polar, each in its smallest cell, at chemical potentials midway between those of the film's equilibria with its two neighbouring solids. In rev-vdW-DF2's tests of this slab with Cl, CO and an adatom, a finer k-mesh than the energies' moved an energy of adsorption by up to 0.02 eV (1.4%), and more held layers by 0.11 eV (9.7%), where the percentages are of those energies' mean size.", "method": "Plane-wave PAW DFT in our DFT code. rev-vdW-DF2 made the structures and vibrations, from starts that learned potentials proposed, and r²SCAN+rVV10, optB88-vdW and RPBE are single points on those structures. optB88-vdW is close kin to rev-vdW-DF2, so their agreement shows little, and RPBE has no dispersion, so it binds large fragments too weakly. A star marks what is adsorbed. Each fragment is alone in its cell on a clean face, where a film that grows is crowded and rough. Energies are electronic, with no zero-point energy unless they say so. The slab is Pt48Si48, with its lowest 48 atoms held, in a cell of 1.58 nm² by 22.5 Å, with a dipole correction. Its k-mesh is 2×2 shifted for structures and 2×2 shifted for energies, which are extrapolated from a Gaussian smearing of 0.2 eV. Each energy had a search for lower electronic states. rev-vdW-DF2's also tested for a magnet, and the other methods have spin only where it found one. Wavenumbers are with the slab held still, so by the reduced mass the stretch of a bond to one of its atoms is too low, by up to about half where that atom is much the lighter. Reactants and products are each at their lowest found, and apart, from runs that aren't among those timed here. Atoms count as bonded within 1.22 times the sum of their covalent radii plus 0.1 Å, and hollows of different stacking aren't told apart.", "search": "The learned potential PET-MAD began 18 scans and 40 guesses with the bonds half made, and refined the lowest, which it also tried at 24 other places. Another learned potential climbed from 32 copies of the lowest tops. DFT tried 4 of the lowest paths, and a lower one may exist. Moves between sites and conformers are taken to be faster than the step. One calculator jumped between all these structures, which is the likely cause of any warning on its trajectory's energy.", "known_errors": ["Against 15 barriers of small molecules on Ru, Rh, Ir and NiAl, derived from measurements (three are those of functionals that match molecular beams, one of them RPBE), the mean absolute error was 0.41 eV (46% of the mean size) in rev-vdW-DF2, 0.50 (55%) in r²SCAN+rVV10, 0.35 (39%) in optB88-vdW and 0.16 (18%) in RPBE. On average rev-vdW-DF2 put the 7 from the gas 0.56 eV (77%) too low, the 5 splittings on the surface 0.29 eV (31%) too low and the 3 recombinations 0.28 eV (22%) too high. In rev-vdW-DF2, 29 differences between them of over 0.2 eV (0.87 on average) were 58% off, and 86% had the right sign. So rev-vdW-DF2 missed our pass mark (0.2 eV and 25%, with differences under 50% off and 85% right in sign). RPBE met it. Trends between faces are barely tested. No measured case had a halogen, a precursor or a large ligand, or was on Mo or a silicide.", "A random 162 steps were searched again on PET-MAD alone, about three times as hard and from another seed. In rev-vdW-DF2 its top was over 0.1 eV lower (about 14% of a typical barrier) in 24, and that much higher in 11. Only 10 of the lower ones were converged saddles that lead to the products, and those were at most 0.5 eV lower.", "As a test of the program alone, VASP made r²SCAN+rVV10 single points on the same structures for 1099 steps of smaller fragments without spin. Its barriers differed from our DFT code's by a mean 0.004 eV (0.6% of their mean size), and by at most 0.03."], "outcome": "The top is a saddle that was converged on DFT's forces, with a negative curvature along its mode. DFT relaxations from its two sides gave the structures before and after it. Those could stop at 0.05 eV/Å, so either may be a shelf and no true minimum.", "top_above_the_reactants_eV": {"rev-vdW-DF2": 1.82, "r²SCAN+rVV10": 1.89, "optB88-vdW": 1.85, "RPBE": 1.83, "range": "0.07 eV, 4% of their mean size (0.07 eV without RPBE)"}, "reaction_energy_eV": {"rev-vdW-DF2": 0.46, "r²SCAN+rVV10": 0.35, "optB88-vdW": 0.41, "RPBE": 0.46, "range": "0.11 eV, 26% of their mean size (0.11 eV without RPBE)", "signs": "agree"}, "rates": {"about": "By transition-state theory, at kT/h over the highest in free energy of the top and the two sides, with no tunnelling, diffusion or count of equivalent paths. Where two fragments meet, a constant is per site, and is to be multiplied by both coverages. The adsorbate's atoms vibrate harmonically on a rigid slab, with imaginary modes and those under 50 cm⁻¹ raised to that, which understates the entropy of what is loosely bound.", "°C": [200, 300, 400], "forward": {"rev-vdW-DF2_zero_point_change_to_the_top_eV": -0.17, "rev-vdW-DF2_prefactor_over_the_top_at_300_°C_per_s": "9.6e+12", "log10_rate_constant_per_s": {"rev-vdW-DF2": [-4.7, -1.5, 0.7], "r²SCAN+rVV10": [-5.5, -2.2, 0.1], "optB88-vdW": [-5.0, -1.8, 0.5], "RPBE": [-4.8, -1.6, 0.6], "range": [0.8, 0.7, 0.6], "range_without_RPBE": [0.8, 0.7, 0.6]}}, "backward": {"rev-vdW-DF2_zero_point_change_to_the_top_eV": -0.08, "rev-vdW-DF2_prefactor_over_the_top_at_300_°C_per_s": "1.5e+13", "log10_rate_constant_per_s": {"rev-vdW-DF2": [-0.6, 1.9, 3.6], "r²SCAN+rVV10": [-2.5, 0.3, 2.3], "optB88-vdW": [-1.3, 1.3, 3.1], "RPBE": [-0.7, 1.8, 3.6], "range": [1.9, 1.6, 1.3], "range_without_RPBE": [1.9, 1.6, 1.3]}}}, "in_rev-vdW-DF2": {"apart": {"CH2*": "C to 1 Pt and 1 Si", "CH*": "C to 1 Pt and 2 Si", "H*": "H to 1 Si"}, "along_the_path": {"before": {"eV_against_the_top_on_the_structures_mesh": -1.8, "parting_C1–H2_Å": 1.09, "bonded": "C to 1 Pt and 1 Si"}, "top": {"eV_against_the_top_on_the_structures_mesh": 0.0, "parting_C1–H2_Å": 1.88, "bonded": "C to 1 Pt and 1 Si; H to 1 Si"}, "after": {"eV_against_the_top_on_the_structures_mesh": -0.44, "parting_C1–H2_Å": 3.39, "bonded": "C to 1 Pt and 1 Si; H to 1 Si"}}, "at_the_top": {"bonds_to_the_slab_Å": {"C1–Si(s)": [1.8], "C1–Pt(s)": [2.2], "H2–Si(s)": [1.57]}, "own_bonds_Å": {"C1–H3": 1.09}, "bader_charge_e": -1.37, "bader_charges_e": {"C1": -1.02, "H2": -0.43, "H3": 0.09}, "work_function_eV": {"clean": 5.07, "with_it": 4.98}, "d_band_centre_of_the_bonded_atoms_when_clean_eV": -3.52, "largest_move_of_a_slab_atom_Å": 0.17, "wavenumbers_cm-1": "938i 213 340 589 652 685 769 1745 3078", "structure_Å": "C1 0.00 0.00 0.99; H2 -1.76 -0.49 1.46; H3 0.63 -0.43 1.77; Pt(s) -0.05 -0.91 -1.02; Si(s) -0.01 1.51 0.01; Si(s) -2.24 -0.96 0.05"}}, "notes_on_the_results": {"doubts": ["CH* moves an atom of the slab by 0.8 Å, so it doesn't simply lie on the face as that was cut."]}, "run_times": ["a search for a fragment's poses with the learned potential PET-MAD (99 atoms): 105 s on 16 vCPUs (AMD EPYC).", "a search for a step's saddles with the learned potential PET-MAD (99 atoms): 1,272 s on 16 vCPUs (Intel Xeon).", "rev-vdW-DF2 search for a saddle and its ends in our DFT code, with the learned potential PET-MAD choosing the steps, 2 runs (99 atoms): 486 to 862 s each on 16 vCPUs (AMD EPYC).", "rev-vdW-DF2 relaxation of a slab in our DFT code (96 atoms): 43 s on 16 vCPUs (AMD EPYC).", "rev-vdW-DF2 single point on a slab in our DFT code, with a search for lower electronic states, 3 runs (96 to 99 atoms): 43 to 395 s each on 16 vCPUs (AMD EPYC, Intel Xeon).", "r²SCAN+rVV10 single point on a slab in our DFT code, with a search for lower electronic states, 2 runs (96 to 99 atoms): 204 to 250 s each on 16 vCPUs (AMD EPYC, Intel Xeon).", "optB88-vdW single point on a slab in our DFT code, with a search for lower electronic states, 2 runs (96 to 99 atoms): 44 to 54 s each on 16 vCPUs (AMD EPYC).", "RPBE single point on a slab in our DFT code, with a search for lower electronic states, 2 runs (96 to 99 atoms): 32 to 36 s each on 16 vCPUs (AMD EPYC).", "searches for saddles and their ends with a learned potential, and not DFT (99 atoms): 6 s on one shared H100.", "rev-vdW-DF2 force constants of an adsorbate by finite differences in our DFT code (99 atoms): 438 s on 16 vCPUs (Intel Xeon)."]}